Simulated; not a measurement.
{"title": "AsH₂C(CH₃)₃(g) + Cl* → AsHC(CH₃)₃* + HCl(g), at a surface Ga atom on GaSb(110)", "sort": "exchange with a surface group", "process": "epitaxy on GaSb from the vapour, or its doping, pretreatment or contamination", "equation": "AsH₂C(CH₃)₃(g) + Cl* → AsHC(CH₃)₃* + HCl(g)", "surface": "GaSb(110): unreconstructed, and the face of cleavage rather than the usual one of growth. It is clean but for the reacting site. The site is two bonded surface atoms (Ga and Sb), of which the first bears Cl and the second H. The step takes place at the first of those two atoms. In the equation, * marks a group on the surface.", "molecules": ["tert-butylarsine"], "series": [{"series": "exchange with a surface group, as the reaction changes (crystal: GaSb; face: (110); cover of the other sites: none; other atom's group: H; at a surface Ga atom)", "what_changes": "the reaction", "here": "AsH₂C(CH₃)₃(g) + Cl* → AsHC(CH₃)₃* + HCl(g)"}, {"series": "exchange with a surface group, as the crystal changes (reaction: AsH₂C(CH₃)₃(g) + Cl* → AsHC(CH₃)₃* + HCl(g); face: (110); cover of the other sites: none; other atom's group: H)", "what_changes": "the crystal", "here": "GaSb, at a surface Ga atom"}], "method": {"slab": "The slab has 5 atomic layers, and was built at the bulk's r²SCAN+rVV10 lattice constants. Its lowest layer is held, as is the underside's ending of H. The top's reconstruction and cover were chosen, and weren't tested against others. For this record DFT relaxed all but the 24 held atoms of the slab's 74 (Ga₃₀Sb₃₀H₁₃Cl), in a periodic cell of 12.95 by 12.21 Å at 90° (1.58 nm²) that is 27.5 Å high.", "dft": "Plane-wave PAW DFT in our DFT code, with a cutoff of 510 eV (around which the plane waves fade out), a 2×2 mesh of k-points shifted from Γ by 0.5 and 0.5 of a step, Gaussian smearing of 0.02 eV and a dipole correction. Each gas is one molecule in a box, at the same cutoff. Structures were converged on r²SCAN+rVV10's own forces, to 0.03 eV/Å unless a doubt says otherwise, by our optimiser, in which a learned potential only chooses the next point. Each energy is then a single point with a search for lower electronic states, magnetic ones included. The values in HSE06-D3(BJ), rev-vdW-DF2, RPBE and ωB97M-V are such single points on r²SCAN+rVV10's structures, and not those methods' own minima or saddles. RPBE has no dispersion term, so can put a state that dispersion binds, as it does a large adsorbed molecule, far too high.", "search": "Paths were searched with the potential PET-MAD (PET-MAD-S 1.6, learned from r²SCAN without spin), with D3(BJ) added. From 3 choices of reacting atoms it relaxed 110 poses with the bonds half made, tried to climb from 17 of them to saddles, and drove the bonds from 10 other starts, and found 17 paths, repeats included. A first search, which drew the gas to the group's own site, gave a higher path. This one drew it to the bare atoms beside that site. One of the lowest paths was then tried in DFT. Each saddle has a negative curvature in DFT, and was followed down on both sides. A lower path, or another reaction altogether, may exist. Any barrier between the gas and the path's start wasn't searched for in DFT.", "zero_point_terms": "They are harmonic, from the vibrations of 13 atoms at and around the reacting bonds, with all the others held. Each is for r²SCAN+rVV10's own states, and needn't suit a method whose value is between others. None is given for a value whose free molecule isn't wholly among those atoms.", "warnings": "The optimiser's points go through the program's interface for dynamics, which can warn of a trajectory's energy whenever the search jumps to an unrelated structure. A real change of electronic state at a given structure shows against its single point, and is then listed as a doubt."}, "known_errors": ["This sort of step hasn't been checked against measurements. Where 17 of our saddles' energies from the gas were set against experiments, mostly for small molecules on silicon and metals, r²SCAN+rVV10 was off by 0.38 eV on average (70% of their mean size), and too low in 16. On the same structures the error was 0.30 eV (55%) in rev-vdW-DF2, 0.28 eV (51%) in RPBE.", "In 94 random steps of this kind, a second search with two to four times the tries found a path more than 0.1 eV lower, or one with no barrier, in 6, where barriers averaged 1.0 eV. Six slower ones hadn't ended, and neither search can find a mechanism that wasn't among its routes.", "On our structures, mostly of non-metals, VASP's single points repeated 133 of r²SCAN+rVV10's barriers to 0.008 eV on average (1% of their mean size), and 159 reaction energies to 0.012 eV (1%). A finer k-mesh moved such values by under 0.01 eV on average (under 1%), and by 0.17 eV at most.", "Energies are electronic ones, extrapolated to no smearing, with no zero-point, thermal or entropy terms and no spin–orbit coupling. They hold for this slab and coverage, and the slab's size wasn't varied for this case."], "reacting_bonds": {"site_and_mechanism": "the molecule's H atom bonds to the surface group's Cl atom, and the rest of the molecule stays on the surface", "bonds_to_form": ["H89–Cl74"], "bonds_to_break": ["As75–H89"], "pairs_that_the_search_drew_together": ["As75–Ga7"], "bonds_free_to_break_or_stay": ["Ga8–Cl74"]}, "outcome": "One saddle was found on the path. The path's largest rise is from the path's start to the products apart.", "values": [{"quantity": "barrier", "definition": "The energy of the saddle less that of the path's start.", "eV": {"r²SCAN+rVV10": 1.24, "HSE06-D3(BJ)": 1.24, "rev-vdW-DF2": 1.06, "RPBE": 1.08, "ωB97M-V": 1.24}, "agreement": "The slab's 4 methods with dispersion span 0.18 eV, or 15% of r²SCAN+rVV10's value.", "zero_point_term_to_add_eV": {"r²SCAN+rVV10": -0.05}}, {"quantity": "saddle's energy from the gas", "definition": "The energy of the saddle less that of the reactants apart. It's negative where the saddle lies below the gas's level.", "eV": {"r²SCAN+rVV10": 0.03, "HSE06-D3(BJ)": -0.24, "rev-vdW-DF2": 0.09, "RPBE": 0.87, "ωB97M-V": -0.03}, "agreement": "The slab's 4 methods with dispersion disagree on the sign, and span 0.33 eV."}, {"quantity": "reverse barrier", "definition": "The energy of the saddle less that of the path's end.", "eV": {"r²SCAN+rVV10": 0.1, "HSE06-D3(BJ)": 0.1, "rev-vdW-DF2": 0.12, "RPBE": 0.05, "ωB97M-V": 0.0}, "agreement": "The slab's 4 methods with dispersion span 0.12 eV.", "zero_point_term_to_add_eV": {"r²SCAN+rVV10": 0.01}}, {"quantity": "largest rise", "definition": "Each method's own largest rise from one state to a later one, between the reactants and the products, among the states that it calculated. In r²SCAN+rVV10 it's from the path's start to the products apart.", "eV": {"r²SCAN+rVV10": 1.67, "HSE06-D3(BJ)": 1.72, "rev-vdW-DF2": 1.38, "RPBE": 1.08, "ωB97M-V": 1.7}, "agreement": "The slab's 4 methods with dispersion span 0.34 eV, or 20% of r²SCAN+rVV10's value.", "zero_point_term_to_add_eV": {"r²SCAN+rVV10": -0.08}}, {"quantity": "adsorption energy", "definition": "The energy of the path's start less that of the reactants apart. It's negative where the gas binds, before it reacts. Only places near the reacting sites were searched.", "eV": {"r²SCAN+rVV10": -1.2, "HSE06-D3(BJ)": -1.48, "rev-vdW-DF2": -0.96, "RPBE": -0.21, "ωB97M-V": -1.27}, "agreement": "The slab's 4 methods with dispersion agree on the sign, and span 0.52 eV, or 43% of r²SCAN+rVV10's value. RPBE, without dispersion, has the same sign as r²SCAN+rVV10."}, {"quantity": "reaction energy", "definition": "The energy of the products apart less that of the reactants apart. It's negative where the step releases energy. The surface after was relaxed from this path's end, and may not be in its lowest form.", "eV": {"r²SCAN+rVV10": 0.46, "HSE06-D3(BJ)": 0.24, "rev-vdW-DF2": 0.42, "RPBE": 0.8, "ωB97M-V": 0.43}, "agreement": "The slab's 4 methods with dispersion agree on the sign, and span 0.22 eV, or 48% of r²SCAN+rVV10's value. RPBE, without dispersion, has the same sign as r²SCAN+rVV10."}, {"quantity": "reaction energy before anything leaves", "definition": "The energy of the path's end less that of the reactants apart.", "eV": {"r²SCAN+rVV10": -0.07, "HSE06-D3(BJ)": -0.34, "rev-vdW-DF2": -0.02, "RPBE": 0.82, "ωB97M-V": -0.03}, "agreement": "The slab's 4 methods with dispersion agree on the sign, and span 0.32 eV. RPBE, without dispersion, has the opposite sign to r²SCAN+rVV10."}, {"quantity": "desorption energy of what leaves", "definition": "The energy of the products apart less that of the path's end. It includes the surface's relaxation afterwards, and no barrier to it was searched for.", "eV": {"r²SCAN+rVV10": 0.53, "HSE06-D3(BJ)": 0.58, "rev-vdW-DF2": 0.44, "RPBE": -0.03, "ωB97M-V": 0.46}, "agreement": "The slab's 4 methods with dispersion agree on the sign, and span 0.14 eV, or 26% of r²SCAN+rVV10's value.", "zero_point_term_to_add_eV": {"r²SCAN+rVV10": -0.02}}], "rate_constants": {"about": "log₁₀ of rates in s⁻¹ over one saddle at one site, by harmonic transition-state theory. Each takes its method's energies, and r²SCAN+rVV10's quantum vibrations of the atoms that the zero-point terms cover, with those under 50 cm⁻¹ raised to that. The spread is that of the methods with dispersion. It isn't the whole error, since tunnelling, other paths, anharmonic motion and the other atoms' entropy are left out. None is given where a barrier is too low for the theory, or from a molecule that the method binds by under 3kT. They haven't been checked against measurements, and aren't rates of growth or etching.", "tables": [{"of": "From the path's start over the saddle. The molecule can desorb instead, so this doesn't rank gases by how readily they react. The products lie above this saddle, so the whole step can be far slower.", "rates": [{"celsius": 400, "log10_per_second": {"r²SCAN+rVV10": 4.5, "HSE06-D3(BJ)": 4.5, "rev-vdW-DF2": 5.8, "RPBE": 5.6, "ωB97M-V": 4.4}, "spread_in_decades": 1.4}, {"celsius": 550, "log10_per_second": {"r²SCAN+rVV10": 6.2, "HSE06-D3(BJ)": 6.1, "rev-vdW-DF2": 7.3, "RPBE": null, "ωB97M-V": 6.1}, "spread_in_decades": 1.2}, {"celsius": 700, "log10_per_second": {"r²SCAN+rVV10": 7.3, "HSE06-D3(BJ)": 7.3, "rev-vdW-DF2": 8.3, "RPBE": null, "ωB97M-V": 7.3}, "spread_in_decades": 1.0}]}, {"of": "Backwards from the path's end over the saddle. The molecule can desorb instead, so this doesn't rank gases by how readily they react.", "rates": [{"celsius": 400, "log10_per_second": {"r²SCAN+rVV10": null, "HSE06-D3(BJ)": null, "rev-vdW-DF2": 12.2, "RPBE": null, "ωB97M-V": null}}]}]}, "notes": ["A separate search over sites and conformers found no product of this equation alone that lies more than 0.05 eV below this path's."], "states": {"about": "All of these are r²SCAN+rVV10's, unless a key names another method. An atom's number is its place in the cell, and a bonded neighbour is any atom within about 1.3 times the sum of the covalent radii, which at a saddle can be a mere contact. Energies count from the surface before the step, with any arriving gas far away. An imaginary wavenumber is from DFT's curvature along a direction that the optimiser's model gave, so its size is a lower limit. Stiff vibrations are the harmonic ones above 1300 cm⁻¹, of the atoms around the reacting bonds alone. A slab's gap and edges are those of the whole thin slab at its k-points, surface states and underside included, so they aren't the material's own. Those points omit Γ, so they can overstate even the slab's gap, and serve only to compare states. Where a molecule has no bound empty level, its LUMO is a state of its box. The dipole is the whole cell's, and is positive where its positive end is on top.", "in_order": [{"state": "the surface before the step", "is": "a minimum", "lengths_Å": {"Ga8–Cl74": 2.2}, "stiff_vibrations_per_cm": [1934], "bonded_neighbours_Å": {"Ga7": "Sb6 2.58, Sb19 2.59, Sb4 2.64", "Ga8": "Cl74 2.20, Sb5 2.63, Sb20 2.64, Sb4 2.73", "Cl74": "Ga8 2.20"}, "bader_charges_e": {"Ga7": 0.35, "Ga8": 0.71, "Cl74": -0.64}, "gap_eV": {"r²SCAN+rVV10": 1.38, "HSE06-D3(BJ)": 1.74}, "band_edges_from_the_vacuum_eV": {"r²SCAN+rVV10": {"highest_filled": -5.27, "lowest_empty": -3.89}, "HSE06-D3(BJ)": {"highest_filled": -5.43, "lowest_empty": -3.69}}, "dipole_e_Å": -0.16}, {"state": "the arriving gas", "is": "a molecule of AsC₄H₁₁", "lengths_Å": {"As75–H89": 1.52}, "stiff_vibrations_per_cm": [2159, 2173], "bonded_neighbours_Å": {"As75": "H90 1.52, H89 1.52, C76 2.01", "H89": "As75 1.52"}, "bader_charges_e": {"As75": 0.73, "H89": -0.27}, "homo_lumo_gap_eV": {"r²SCAN+rVV10": 5.76, "HSE06-D3(BJ)": 5.99}}, {"state": "the path's start", "is": "a minimum", "energy_eV": -1.2, "lengths_Å": {"H89–Cl74": 5.0, "As75–H89": 1.51, "As75–Ga7": 2.53, "Ga8–Cl74": 2.23}, "stiff_vibrations_per_cm": [1924, 2194, 2239], "bonded_neighbours_Å": {"Ga7": "As75 2.53, Sb6 2.62, Sb19 2.63, Sb4 2.67", "Ga8": "Cl74 2.23, Sb5 2.63, Sb20 2.65, Sb4 2.70", "Cl74": "Ga8 2.23", "As75": "H90 1.50, H89 1.51, C76 1.99, Ga7 2.53", "H89": "As75 1.51"}, "bader_charges_e": {"Ga7": 0.41, "Ga8": 0.68, "Cl74": -0.66, "As75": 0.67, "H89": -0.21, "sum over the atoms from the gas": 0.21}, "gap_eV": {"r²SCAN+rVV10": 1.42, "HSE06-D3(BJ)": 1.78}, "dipole_e_Å": 0.52}, {"state": "the saddle", "is": "a saddle", "energy_eV": 0.03, "lengths_Å": {"H89–Cl74": 1.31, "As75–H89": 2.72, "As75–Ga7": 2.46, "Ga8–Cl74": 2.77}, "angles_deg": {"As75–H89–Cl74": 139, "Ga8–Cl74–H89": 103}, "imaginary_wavenumber_per_cm": 184, "stiff_vibrations_per_cm": [1924, 2140, 2535], "bonded_neighbours_Å": {"Ga7": "As75 2.46, Sb6 2.65, Sb19 2.68, Sb4 2.72", "Ga8": "Sb20 2.61, Sb5 2.61, Sb4 2.65, Cl74 2.77", "Cl74": "H89 1.31, Ga8 2.77", "As75": "H90 1.52, C76 2.03, Ga7 2.46", "H89": "Cl74 1.31"}, "bader_charges_e": {"Ga7": 0.43, "Ga8": 0.43, "Cl74": -0.36, "As75": 0.22, "H89": 0.33}, "gap_eV": {"r²SCAN+rVV10": 1.38, "HSE06-D3(BJ)": 1.74}, "dipole_e_Å": 0.28}, {"state": "the path's end", "is": "a minimum", "energy_eV": -0.07, "lengths_Å": {"H89–Cl74": 1.37, "As75–H89": 3.48, "As75–Ga7": 2.46, "Ga8–Cl74": 2.66}, "stiff_vibrations_per_cm": [1801, 1922, 2147], "bonded_neighbours_Å": {"Ga7": "As75 2.46, Sb6 2.66, Sb19 2.68, Sb4 2.72", "Ga8": "Sb20 2.61, Sb5 2.62, Sb4 2.66, Cl74 2.66", "Cl74": "H89 1.37, Ga8 2.66", "As75": "H90 1.52, C76 2.03, Ga7 2.46", "H89": "Cl74 1.37"}, "bader_charges_e": {"Ga7": 0.43, "Ga8": 0.46, "Cl74": -0.4, "As75": 0.26, "H89": 0.3}, "gap_eV": {"r²SCAN+rVV10": 1.36, "HSE06-D3(BJ)": 1.72}, "dipole_e_Å": 0.24}, {"state": "the surface after the step", "is": "a minimum", "lengths_Å": {"As75–Ga7": 2.46}, "stiff_vibrations_per_cm": [1922, 2131], "bonded_neighbours_Å": {"Ga7": "As75 2.46, Sb6 2.66, Sb19 2.67, Sb4 2.74", "Ga8": "Sb5 2.59, Sb20 2.60, Sb4 2.64", "As75": "H90 1.52, C76 2.02, Ga7 2.46"}, "bader_charges_e": {"Ga7": 0.43, "Ga8": 0.34, "As75": 0.28}, "gap_eV": {"r²SCAN+rVV10": 1.28, "HSE06-D3(BJ)": 1.64}, "band_edges_from_the_vacuum_eV": {"r²SCAN+rVV10": {"highest_filled": -4.75, "lowest_empty": -3.47}, "HSE06-D3(BJ)": {"highest_filled": -4.92, "lowest_empty": -3.29}}, "dipole_e_Å": 0.23}, {"state": "the leaving gas", "is": "a molecule of HCl", "lengths_Å": {"H89–Cl74": 1.28}, "stiff_vibrations_per_cm": [2969], "bonded_neighbours_Å": {"Cl74": "H89 1.28", "H89": "Cl74 1.28"}, "bader_charges_e": {"Cl74": -0.29, "H89": 0.29}, "homo_lumo_gap_eV": {"r²SCAN+rVV10": 7.77, "HSE06-D3(BJ)": 8.29}}]}, "structures": {"about": "Positions in Å of the reacting groups and the atoms that hold them, with the vacuum along +z. The slab is periodic in its plane, so two bonded atoms may be printed a cell apart. The minima and saddles are r²SCAN+rVV10's.", "the path's start": "Sb4 2.19 4.56 15.83; Sb5 6.49 4.23 16.32; Sb6 -2.18 4.23 16.30; Ga7 -0.16 5.83 15.83; Ga8 4.51 5.93 15.99; Sb19 0.00 7.56 13.86; Sb20 4.33 7.53 13.89; Cl74 4.29 7.17 17.84; As75 0.25 7.22 17.91; C76 0.02 6.40 19.71; C77 -1.47 6.22 19.95; H78 -1.62 5.76 20.93; H79 -2.00 7.18 19.95; H80 -1.93 5.57 19.21; C81 0.74 5.06 19.69; H82 0.65 4.59 20.68; H83 0.31 4.38 18.96; H84 1.81 5.17 19.48; C85 0.64 7.34 20.73; H86 0.51 6.92 21.73; H87 1.71 7.48 20.56; H88 0.16 8.32 20.73; H89 -0.52 8.50 18.04; H90 1.66 7.74 17.97", "the saddle": "Sb4 2.07 4.57 15.83; Sb5 6.47 4.26 16.33; Sb6 -2.20 4.21 16.29; Ga7 -0.23 5.98 16.17; Ga8 4.44 5.75 15.65; Sb19 -0.03 7.48 13.95; Sb20 4.31 7.60 13.82; Cl74 4.18 7.33 17.90; As75 0.38 7.28 18.17; C76 -1.07 6.95 19.56; C77 -2.42 7.38 19.00; H78 -3.19 7.25 19.76; H79 -2.42 8.43 18.69; H80 -2.70 6.78 18.13; C81 -1.10 5.49 19.98; H82 -1.88 5.35 20.74; H83 -1.33 4.83 19.14; H84 -0.15 5.18 20.42; C85 -0.69 7.84 20.75; H86 -1.43 7.71 21.55; H87 0.29 7.57 21.15; H88 -0.67 8.89 20.47; H89 3.00 7.88 17.75; H90 1.27 6.16 18.68", "the path's end": "Sb4 2.05 4.63 15.89; Sb5 6.44 4.30 16.34; Sb6 -2.19 4.23 16.28; Ga7 -0.26 6.05 16.17; Ga8 4.41 5.82 15.69; Sb19 -0.02 7.48 13.91; Sb20 4.32 7.59 13.78; Cl74 4.13 7.51 17.72; As75 0.01 7.70 17.98; C76 -1.18 7.04 19.48; C77 -2.64 7.17 19.04; H78 -3.30 6.89 19.87; H79 -2.88 8.20 18.75; H80 -2.86 6.51 18.20; C81 -0.86 5.60 19.88; H82 -1.51 5.30 20.71; H83 -1.03 4.90 19.06; H84 0.17 5.50 20.20; C85 -0.90 7.98 20.65; H86 -1.53 7.70 21.50; H87 0.14 7.93 20.97; H88 -1.13 9.02 20.39; H89 3.31 8.48 17.22; H90 1.26 7.03 18.53"}, "run_times": ["relaxations with the learned potential PET-MAD and D3(BJ) (74 atoms): 20 s on 8 vCPUs (Intel Xeon).", "search for the step's paths with the learned potential PET-MAD and D3(BJ), 2 runs (90 atoms): 1,152 to 2,679 s each on 16 vCPUs (AMD EPYC, Intel Xeon).", "r²SCAN+rVV10 relaxation in our DFT code, with the learned potential PET-MAD choosing the steps, 17 runs (74 to 90 atoms): 78 to 646 s each on 16 vCPUs (AMD EPYC, Intel Xeon).", "r²SCAN+rVV10 single point in our DFT code, with a search for lower electronic states, 23 runs (74 to 90 atoms): 139 to 749 s each on 16 vCPUs (AMD EPYC, Intel Xeon).", "r²SCAN+rVV10 relaxation of a molecule in our DFT code, with the learned potential PET-MAD choosing the steps, 3 runs (2 to 16 atoms): 19 to 36 s each on 8 vCPUs (AMD EPYC, Intel Xeon).", "r²SCAN+rVV10 single point of a molecule in our DFT code, with a search for lower electronic states, 3 runs (2 to 16 atoms): 14 to 30 s each on 8 vCPUs (AMD EPYC, Intel Xeon).", "r²SCAN+rVV10 search for saddles and their ends in our DFT code, with the learned potential PET-MAD choosing the steps, 2 runs (90 atoms): 1,167 to 1,758 s each on 16 vCPUs (Intel Xeon).", "rev-vdW-DF2 single point of a molecule in our DFT code, with a search for lower electronic states, 3 runs (2 to 16 atoms): 12 to 18 s each on 8 vCPUs (AMD EPYC, AMD EPYC 9755).", "RPBE single point of a molecule in our DFT code, with a search for lower electronic states, 3 runs (2 to 16 atoms): 11 to 16 s each on 8 vCPUs (AMD EPYC, Intel Xeon).", "HSE06-D3(BJ) single point of a molecule in our DFT code, with a search for lower electronic states, 3 runs (2 to 16 atoms): 17 to 27 s each on 8 vCPUs (AMD EPYC, Intel Xeon).", "ωB97M-V single point of a molecule in our DFT code, with a search for lower electronic states, 3 runs (2 to 16 atoms): 28 to 63 s each on 8 vCPUs (AMD EPYC, Intel Xeon).", "rev-vdW-DF2 single point in our DFT code, with a search for lower electronic states, 2 runs (74 atoms): 92 to 207 s each on 16 vCPUs (AMD EPYC, Intel Xeon).", "RPBE single point in our DFT code, with a search for lower electronic states, 2 runs (74 atoms): 157 to 209 s each on 16 vCPUs (Intel Xeon).", "HSE06-D3(BJ) single point in our DFT code, with a search for lower electronic states (74 atoms): 36 s on one H100.", "ωB97M-V single point in our DFT code, with a search for lower electronic states, 2 runs (74 atoms): 81 to 98 s each on one H100.", "rev-vdW-DF2 single points on 4 structures in our DFT code, with a search for lower electronic states, 2 runs (90 atoms): 593 to 707 s each on 16 vCPUs (Intel Xeon).", "RPBE single points on 4 structures in our DFT code, with a search for lower electronic states, 2 runs (90 atoms): 862 to 1,117 s each on 16 vCPUs (Intel Xeon).", "HSE06-D3(BJ) single points on 4 structures in our DFT code, with a search for lower electronic states, 2 runs (90 atoms): 112 to 140 s each on one H100.", "ωB97M-V single points on 4 structures in our DFT code, with a search for lower electronic states, 2 runs (90 atoms): 354 to 404 s each on one H100.", "r²SCAN+rVV10 force constants by finite differences in our DFT code, 10 runs (74 to 90 atoms): 945 to 4,133 s each on 16 vCPUs (AMD EPYC, Intel Xeon).", "r²SCAN+rVV10 force constants by finite differences in our DFT code, 3 runs (2 to 16 atoms): 24 to 74 s each on 8 vCPUs (AMD EPYC, Intel Xeon).", "HSE06-D3(BJ) single point in our DFT code, with a search for lower electronic states (74 atoms): 1,069 s on 16 vCPUs (Intel Xeon).", "a run of our DFT code that needed more memory (74 atoms): 1,260 s on 16 vCPUs (AMD EPYC).", "search for the lowest product with the learned potential PET-MAD and D3(BJ) (90 atoms): 225 s on 16 vCPUs (AMD EPYC)."]}